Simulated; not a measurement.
{"formula": "AuCrSe2", "space_group": "R-3m", "property": "magnetic ground state among collinear orders", "method": {"name": "r²SCAN", "program": "dft", "known_error": "On insulators without a U in our tests, it told rightly whether a magnet has a net moment or is an antiferromagnet in 124 of 135, missed measured ordered moments by 0.4 μB on average, and gave an order to 9 of 22 that really have none. Its competing phases and elements may have used one too. Put on one zero, their energies agreed within 0.13 meV per atom in nine of ten, but about one magnetic run in fifty ended in another state."}, "notes": ["The moments are spins alone, and a site's is that within a sphere whose radius is about 0.4 of its atom's shortest bond.", "The values with spin–orbit coupling rest on a further run, with no atom moved and the spins started along c. All the others leave it out.", "With spin–orbit coupling a gap in r²SCAN is usually too narrow, so it needn't be nearer the real one than the gap without."], "caution": "Some of these results are doubtful; see the notes after them.", "values": {"magnetic_order": "antiferromagnetic", "kind_of_order_is_decided_in_this_method": true, "net_moment_μB_per_formula_unit": 0.0, "site_moments_μB": {"Cr": [2.89, -2.89], "Se": [0.09, -0.09]}, "with_spin_orbit": {"sizes_of_spin_moments_μB": {"Cr": 2.89}}, "without_it_on_the_same_k_points": {"sizes_of_spin_moments_μB": {"Cr": 2.89}}, "list_of_orders": [{"order": "the ground state's order (spins opposed in none of the Cr–Cr pairs at 3.73 Å and all at 7.78 Å)", "energy_meV_per_magnetic_atom": -3.4}, {"order": "spins opposed in none of the Cr–Cr pairs at 3.73 Å and half at 7.78 Å", "energy_meV_per_magnetic_atom": -1.9}, {"order": "parallel spins", "energy_meV_per_magnetic_atom": 0}, {"order": "spins opposed in 1/3 of the Cr–Cr pairs at 3.73 Å and 1/6 at 7.78 Å", "energy_meV_per_magnetic_atom": 12.0}]}, "structure": {"cell": {"a": 3.727, "c": 22.434}, "sites": [["Au", "3a", 0, 0, 0], ["Cr", "3b", 0, 0, 0.5], ["Se", "6c", 0, 0, 0.1076]], "relaxed_in": "r²SCAN", "starting_structure": "a calculated one from the Alexandria database"}, "ground_state": {"method": "r²SCAN", "program": "dft", "energy_above_hull_meV_per_atom": 0}, "notes_on_the_results": {"notes": ["By their coarse meshes of k-points, the list's energies can be several meV off.", "Spins are parallel out to 7.45 Å, and opposed in all of the Cr–Cr pairs at 7.78 Å and in all at 8.63 Å. The spins form alternating (001) layers, 7.5 Å apart.", "This is the lowest state found from eight collinear starts. The list's distances and energies, per Cr, are from rougher runs with fewer k-points, on the structure relaxed from parallel spins. With the full k-points, and relaxed only where that promised a gain, this state lies 3.4 meV per Cr below parallel spins. Relaxing this order promised next to no gain, so its structure is the one to which the parallel start relaxed. The list leaves out further states, from +30 up.", "Without a U, the gap in r²SCAN of a compound with moments on an open d shell can be several times too narrow."]}}